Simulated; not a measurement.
{"formula": "Cr4O3F9", "space_group": "P1", "property": "orbital make-up of the electronic states", "method": {"name": "r²SCAN+U (U = 1 eV on Cr), with Löwdin's projections of the states", "program": "our DFT code", "known_error": "In our tests on eleven compounds of Cr to Ni, VASP's U, which acts on other orbitals than our DFT code's, gave the d states 1 to 9 points more of the valence edge, in one made the lowest empty state another band's, and moved the d states' centre up by up to 0.4 eV and the anion's p down by up to 0.6 in the five where those were compared, while another choice of orbitals often changes a share by 10 to 60% of itself."}, "notes": ["Our DFT code projects the states on free atoms' orbitals, made orthogonal by Löwdin's method, and our own script averages over energy, so counts and shares are approximate.", "A shell's centre is the mean energy of the middle 80% of its filled states, over all its element's atoms, and its marks are the means around their 10% and 90% points. Its count includes its share of the bonds, so a formally empty shell has one too.", "What a shell has below the lowest energy that is counted, as in the 2s bands of N, O and F, is left out, so its count can be short.", "Energies are from the valence-band top, and states are counted down to −12 eV. A shell may have gaps between its marks, so its centre is a mean and needn't be a level. Weight in a distant band can pull a mark far out, and the centre too.", "The U lowers the filled states of the shell that it acts on and raises the empty ones, so these figures depend on its size.", "The shares of the highest filled and the lowest empty state are means over any states that are degenerate with them. Those within 0.3 eV can differ, since a flatter band nearby can outweigh that state.", "The rest of the states lies in shells that aren't named, such as most elements' outer s, or in no orbital, as between the atoms. Most metals' empty p shells aren't projected on, so their neighbours' counts and shares take in part of that weight.", "The remaining notes are on the crystal's structure and ground state.", "In our tests on five chlorides and bromides, the gap in r²SCAN with a U was up to 1.5 eV too narrow. We have tested no fluoride, whose gap may be several eV too narrow.", "r²SCAN+U can choose the wrong magnetic order, or give one to a crystal that really has none."], "caution": "The crystal's structure or ground state is in some doubt; see the notes after the results.", "values": {"filled_shells": {"Cr 3d": {"electrons_per_atom": 3.8, "centre_eV": -3.38, "lower_mark_eV": -6.2, "upper_mark_eV": -0.6}, "O 2p": {"electrons_per_atom": 4.6, "centre_eV": -3.55, "lower_mark_eV": -5.8, "upper_mark_eV": -1.4}, "F 2p": {"electrons_per_atom": 5.6, "centre_eV": -4.41, "lower_mark_eV": -6.3, "upper_mark_eV": -2.6}}, "shares_within_0.3_eV_of_the_valence_band_top_percent": {"Cr 3d": 48, "O 2p": 38, "F 2p": 9, "the rest": 5}, "shares_within_0.3_eV_of_the_conduction_band_bottom_percent": {"Cr 3d": 45, "O 2p": 45, "F 2p": 5, "the rest": 5}, "shares_of_the_highest_filled_state_percent": {"Cr 3d": 48, "O 2p": 40, "F 2p": 8, "the rest": 4}, "shares_of_the_lowest_empty_state_percent": {"Cr 3d": 47, "O 2p": 44, "F 2p": 3, "the rest": 5}, "other_spins_edge_below_the_valence_band_top_eV": 1.86, "other_spins_edge_above_the_conduction_band_bottom_eV": 1.53, "top_and_bottom_have_opposite_spins": false}, "structure": {"cell": {"a": 4.86, "b": 5.187, "c": 8.553, "alpha": 73.17, "beta": 89.48, "gamma": 62.45}, "sites": [["Cr", "1a", 0, 0, 0], ["Cr", "1a", 0.2131, 0.509, 0.7342], ["Cr", "1a", 0.5196, 0.9968, 0.4984], ["Cr", "1a", 0.7719, 0.519, 0.2398], ["O", "1a", 0.0933, 0.2598, 0.8213], ["O", "1a", 0.9428, 0.7658, 0.1816], ["O", "1a", 0.9575, 0.7583, 0.565], ["F", "1a", 0.0191, 0.2515, 0.1231], ["F", "1a", 0.0733, 0.2557, 0.4341], ["F", "1a", 0.4466, 0.7455, 0.6878], ["F", "1a", 0.4489, 0.7519, 0.0546], ["F", "1a", 0.5005, 0.2601, 0.6214], ["F", "1a", 0.5115, 0.7518, 0.3715], ["F", "1a", 0.5718, 0.2722, 0.9274], ["F", "1a", 0.5745, 0.2591, 0.3079], ["F", "1a", 0.9927, 0.7615, 0.8672]], "relaxed_in": "r²SCAN+U (U = 1 eV on Cr)", "starting_structure": "a calculated one from the Alexandria database"}, "ground_state": {"method": "r²SCAN+U", "program": "our DFT code", "energy_above_hull_meV_per_atom": 86, "magnetic_order": "ferromagnetic", "kind_of_order_is_decided_in_this_method": false}, "notes_on_the_results": {"notes": ["The remaining notes are on the crystal's structure and ground state.", "The magnetic order is undecided, since the lowest states are too close to rank with confidence.", "The electrons with a U may settle in several states, and this is the lowest that a search found in this cell."]}, "run_times": {"this_property": ["Our DFT code, r²SCAN+U single point with density of states (16 atoms, 196 k-points, 1,183-point k-mesh for the density of states, spin-polarised): 3.7 min on 16 vCPUs (AMD EPYC)."]}}